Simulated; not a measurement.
{"material": "amorphous SiO₂/largely crystalline HfO₂ with an oxide layer of 75% B and 25% Zr", "family": "dipole layers between amorphous silica and largely crystalline hafnia", "design": {"dopant": "B", "codopant": "Zr", "share": 25}, "added_cations_1e14_per_cm2": {"B": 5.44, "Zr": 1.81}, "method": "Learned potentials made this structure. NEP89 quenched the two films, and PET-MAD relaxed them, and then, with every mass set to 25 u, melted the middle of the stack at 5000 K, held it at 3200 K for 4.5 ps, cooled it to 1400 K in 9 ps and then to 100 K, and relaxed it. r²SCAN at 500 eV (PAW, Γ point, dipole correction) then relaxed it for up to 12 steps, towards 0.12 eV/Å. Atoms tagged 0 stayed where the potentials put them, and those tagged 2 moved as one body. The undoped stacks' and crystalline oxides' values were calculated beforehand in the DFT code, with the same PAW files. A threshold shift is the vacuum step of a blank, which is the same stack with a layer of HfO₂, less this stack's.", "check_against_measurements": "This method missed its check: for six elements, differences between mean shifts were 0.32 V off, where 0.25 was allowed and predicting no change gives 0.44. That supports a large change's direction, and not its size. The other quantities are unchecked. No measured shift was compared for B. No measured shift was compared for Zr.", "limits": "There is no silicon channel, gate metal or fixed charge, and the layer was put at the interface by hand. The potentials have no explicit long-range electrostatics. PET-MAD's energies favour large dipoles more than r²SCAN's do, so it probably exaggerates differences between layers. The slab's free faces can set its gap. The melt's height is fixed by an assumed volume for each oxide, which the added thickness mostly repeats.", "note": "This is one small glass. Its step scatters from glass to glass by 0.6 to 1.2 V, depending on the layer, so only the mean of many is a prediction. A state's shares are as the DFT code divides it among the atoms, and another division would give other shares.", "zero_of_the_shifts": "The blank only adds HfO₂ to HfO₂, which should shift nothing, yet its vacuum step lies 0.26 ± 0.05 V from that of the stack with no layer, for an unknown cause. So the zero of these shifts is unsure by about that much, and those from the blank were mostly more negative than the measured ones. This layer's mean shift is negative from the blank and positive from the stack with no layer, so the calculation doesn't show which way it moves a threshold.", "threshold_shift_of_all_cells_V": {"mean": -0.006, "standard_error": 0.083, "cells": 126, "mean_from_the_stack_with_no_layer": 0.252}, "r2SCAN": {"vacuum_step_hafnia_less_silica_eV": -1.993, "slab_gap_eV": 4.368, "highest_filled_state_shares": {"O": 0.96, "Si": 0.01, "Hf": 0.01, "B": 0.01, "Zr": 0.0}, "lowest_empty_state_shares": {"O": 0.4, "Si": 0.0, "Hf": 0.59, "B": 0.0, "Zr": 0.01}, "threshold_shift_V": 0.579, "largest_force_left_eV_per_angstrom": 0.112, "dopants": {"B": {"effective_coordination_number": 3.29, "oxygen_bond_angstrom": 1.411, "share_of_its_oxygens_on_Si": 0.18, "share_of_its_oxygens_on_Hf": 0.53}, "Zr": {"effective_coordination_number": 5.29, "oxygen_bond_angstrom": 2.094, "share_of_its_oxygens_on_Si": 0.17, "share_of_its_oxygens_on_Hf": 0.75}}, "Si_O_Si_bridges": 44, "oxygens_on_one_Si": 8, "O_O_bonds": 0}, "structure_from_the_learned_potentials": {"cell_angstrom": [10.5, 10.5, 29.0], "elements": "O O O O O Si Si O Si Si Si O Si Si O O O Si O Si Si O O Si Si Si O O O O O Si O O O O O O O O Si O O O Si O O O O O O O O Si O O O Si Si O Si Si Si O Si O Si O O O O O Hf O O O Hf O Hf O O O O O O O Hf O O O Hf Hf O O O O Hf O O O O O O Hf Hf O Hf O Hf O O Hf O O Hf Hf O O Hf O Hf O Hf O Hf O Hf O O Hf O Hf O O Hf O O O O O O O Hf Hf B B O O B Zr B O O Zr O O B O O O O B O O O", "tags": "101011000000111100101101001100010011001110100001010111001011010010110110211222221212112212212221212111111112222111222112211211122212121221211211111111111111111111111", "positions_angstrom": [[9.554, 7.414, 10.592], [6.463, 9.793, 5.395], [7.31, 4.687, 14.414], [7.145, 3.904, 5.776], [8.173, 6.195, 12.458], [9.412, 0.74, 9.207], [5.062, 9.721, 6.233], [4.737, 3.018, 6.319], [2.286, 0.317, 6.313], [1.471, 7.931, 7.582], [6.609, 5.971, 8.668], [3.157, 4.156, 8.049], [4.566, 7.596, 14.495], [8.582, 6.132, 10.904], [1.211, 8.085, 9.162], [4.941, 6.946, 11.128], [5.326, 6.929, 8.294], [5.747, 4.28, 6.511], [3.538, 8.244, 13.361], [3.699, 2.698, 7.509], [0.253, 8.515, 10.385], [4.847, 4.199, 10.45], [3.79, 0.089, 5.677], [4.086, 5.544, 11.073], [8.681, 3.822, 6.344], [6.807, 9.943, 8.662], [10.078, 9.981, 10.022], [3.042, 2.357, 13.739], [4.597, 8.189, 6.123], [6.177, 4.528, 8.062], [0.676, 4.201, 8.688], [4.14, 2.719, 10.203], [8.748, 3.639, 7.964], [8.982, 10.395, 5.456], [3.738, 6.374, 15.173], [7.124, 6.066, 10.178], [1.889, 9.407, 7.024], [8.011, 6.479, 7.948], [9.777, 2.184, 9.878], [7.761, 0.631, 9.242], [2.164, 4.338, 9.316], [4.516, 2.015, 8.728], [3.708, 5.122, 12.57], [9.978, 0.842, 7.672], [9.97, 1.032, 6.056], [5.452, 10.163, 7.772], [8.366, 7.775, 5.633], [2.517, 3.021, 10.225], [2.732, 6.909, 7.329], [1.268, 8.524, 11.677], [0.962, 0.732, 5.449], [4.037, 3.365, 15.851], [4.398, 1.737, 11.448], [2.719, 9.08, 12.192], [9.45, 2.54, 5.697], [2.49, 1.681, 7.186], [6.098, 9.265, 12.433], [7.912, 9.303, 5.974], [5.317, 8.569, 11.122], [6.31, 9.003, 9.903], [9.066, 6.73, 6.688], [7.441, 6.253, 13.905], [4.341, 6.862, 6.984], [4.889, 5.607, 6.079], [3.644, 1.196, 12.795], [9.337, 5.275, 6.006], [9.725, 3.693, 9.265], [3.823, 9.192, 10.976], [0.046, 7.358, 7.018], [2.691, 5.642, 10.162], [9.308, 4.741, 10.438], [7.828, 9.237, 7.608], [9.499, 9.339, 22.065], [1.782, 5.898, 19.639], [9.16, 2.469, 19.98], [0.112, 0.589, 21.786], [6.83, 7.589, 23.156], [5.679, 2.339, 23.595], [4.24, 2.337, 22.076], [2.871, 9.331, 23.538], [6.797, 9.022, 18.818], [0.427, 5.84, 23.601], [9.617, 4.287, 14.737], [5.68, 5.842, 23.595], [1.577, 9.343, 19.881], [8.864, 0.655, 18.074], [6.831, 4.09, 23.161], [2.87, 5.834, 23.549], [0.333, 5.477, 16.403], [0.112, 4.087, 21.789], [9.496, 2.339, 22.068], [2.746, 7.738, 19.381], [2.834, 0.588, 21.59], [5.36, 4.087, 21.779], [2.871, 2.33, 23.554], [0.901, 8.427, 14.773], [9.498, 5.839, 22.064], [3.773, 2.299, 19.897], [0.427, 2.336, 23.605], [5.943, 6.884, 13.893], [6.7, 2.545, 18.897], [4.159, 9.297, 19.993], [6.564, 5.827, 19.171], [3.396, 4.61, 14.419], [0.163, 5.662, 18.454], [6.267, 1.742, 15.883], [0.087, 9.495, 18.512], [5.361, 7.585, 21.77], [4.242, 5.835, 22.075], [2.837, 7.575, 21.59], [8.118, 2.343, 23.533], [7.932, 7.5, 19.424], [7.087, 0.411, 13.978], [4.202, 5.853, 20.03], [1.579, 7.584, 23.175], [1.578, 4.084, 23.181], [8.087, 4.089, 21.576], [9.057, 7.286, 17.796], [2.977, 4.157, 19.505], [8.087, 0.593, 21.576], [6.828, 0.59, 23.159], [1.007, 0.858, 18.573], [2.981, 0.397, 19.268], [8.118, 9.34, 23.526], [10.166, 2.332, 18.18], [0.997, 7.614, 18.068], [7.355, 0.54, 19.282], [2.835, 4.077, 21.597], [0.428, 9.337, 23.602], [4.244, 9.336, 22.067], [8.45, 7.106, 14.86], [1.58, 0.585, 23.177], [10.318, 9.478, 16.468], [0.115, 7.59, 21.78], [7.83, 4.087, 19.508], [5.68, 9.339, 23.589], [8.119, 5.843, 23.528], [9.168, 9.196, 19.91], [8.089, 7.587, 21.573], [3.113, 9.348, 17.8], [9.223, 5.818, 19.961], [5.358, 0.589, 21.774], [5.129, 2.437, 17.361], [5.031, 9.0, 17.573], [0.274, 4.187, 15.547], [7.101, 1.539, 14.824], [0.354, 2.862, 16.303], [3.251, 1.603, 17.413], [5.081, 5.822, 18.84], [10.062, 7.378, 15.892], [8.356, 3.79, 14.612], [9.086, 4.145, 17.996], [8.122, 2.441, 14.593], [2.22, 2.078, 15.677], [2.442, 0.138, 12.556], [4.647, 7.072, 18.17], [0.822, 9.598, 15.471], [5.477, 0.496, 18.221], [5.062, 8.663, 15.629], [4.802, 0.415, 13.599], [1.163, 3.718, 18.704], [6.013, 10.338, 13.327], [4.651, 4.49, 18.248], [1.536, 0.243, 15.353], [1.546, 4.131, 14.842]]}, "structure_after_r2SCAN": {"cell_angstrom": [10.5, 10.5, 29.0], "elements": "O O O O O Si Si O Si Si Si O Si Si O O O Si O Si Si O O Si Si Si O O O O O Si O O O O O O O O Si O O O Si O O O O O O O O Si O O O Si Si O Si Si Si O Si O Si O O O O O Hf O O O Hf O Hf O O O O O O O Hf O O O Hf Hf O O O O Hf O O O O O O Hf Hf O Hf O Hf O O Hf O O Hf Hf O O Hf O Hf O Hf O Hf O Hf O O Hf O Hf O O Hf O O O O O O O Hf Hf B B O O B Zr B O O Zr O O B O O O O B O O O", "tags": "101011000000111100101101001100010011001110100001010111001011010010110110211222221212112212212221212111111112222111222112211211122212121221211211111111111111111111111", "positions_angstrom": [[9.463, 7.392, 10.562], [6.463, 9.793, 5.395], [6.999, 4.526, 14.21], [7.145, 3.904, 5.776], [8.079, 6.152, 12.446], [9.392, 0.744, 9.194], [5.062, 9.721, 6.233], [4.737, 3.018, 6.319], [2.286, 0.317, 6.313], [1.471, 7.931, 7.582], [6.609, 5.971, 8.668], [3.157, 4.156, 8.049], [4.31, 7.422, 14.375], [8.535, 6.096, 10.9], [1.169, 8.074, 9.15], [4.906, 6.899, 11.097], [5.326, 6.929, 8.294], [5.747, 4.28, 6.511], [3.342, 8.136, 13.248], [3.699, 2.698, 7.509], [0.16, 8.483, 10.335], [4.836, 4.172, 10.454], [3.79, 0.089, 5.677], [4.048, 5.508, 11.053], [8.681, 3.822, 6.344], [6.807, 9.943, 8.662], [10.018, 9.959, 9.99], [2.765, 2.278, 13.547], [4.597, 8.189, 6.123], [6.177, 4.528, 8.062], [0.676, 4.201, 8.688], [4.128, 2.702, 10.192], [8.748, 3.639, 7.964], [8.982, 10.395, 5.456], [3.451, 6.217, 15.05], [7.085, 6.028, 10.18], [1.889, 9.407, 7.024], [8.011, 6.479, 7.948], [9.777, 2.178, 9.876], [7.742, 0.65, 9.225], [2.157, 4.327, 9.304], [4.516, 2.015, 8.728], [3.605, 5.052, 12.522], [9.978, 0.842, 7.672], [9.97, 1.032, 6.056], [5.452, 10.163, 7.772], [8.366, 7.775, 5.633], [2.507, 3.01, 10.212], [2.732, 6.909, 7.329], [1.147, 8.436, 11.631], [0.962, 0.732, 5.449], [3.647, 3.167, 15.708], [4.358, 1.679, 11.412], [2.606, 8.996, 12.061], [9.45, 2.54, 5.697], [2.49, 1.681, 7.186], [5.912, 9.195, 12.428], [7.912, 9.303, 5.974], [5.237, 8.524, 11.062], [6.286, 9.007, 9.906], [9.066, 6.73, 6.688], [7.189, 6.114, 13.805], [4.341, 6.862, 6.984], [4.889, 5.607, 6.079], [3.486, 1.13, 12.675], [9.337, 5.275, 6.006], [9.725, 3.686, 9.261], [3.727, 9.099, 10.862], [0.046, 7.358, 7.018], [2.67, 5.635, 10.135], [9.292, 4.725, 10.436], [7.828, 9.237, 7.608], [8.916, 9.094, 21.875], [1.24, 5.657, 19.47], [8.637, 2.228, 19.769], [-0.471, 0.344, 21.595], [6.247, 7.343, 22.966], [5.096, 2.094, 23.405], [3.657, 2.092, 21.886], [2.288, 9.085, 23.348], [6.272, 8.783, 18.656], [-0.156, 5.594, 23.411], [9.301, 4.156, 14.528], [5.097, 5.597, 23.405], [1.02, 9.073, 19.676], [8.337, 0.416, 17.86], [6.248, 3.844, 22.971], [2.287, 5.588, 23.359], [-0.044, 5.241, 16.279], [-0.471, 3.842, 21.598], [8.913, 2.094, 21.878], [2.225, 7.485, 19.175], [2.251, 0.342, 21.4], [4.776, 3.842, 21.589], [2.288, 2.084, 23.364], [0.598, 8.229, 14.636], [8.915, 5.594, 21.874], [3.216, 2.06, 19.718], [-0.156, 2.091, 23.415], [5.699, 6.754, 13.783], [6.167, 2.3, 18.794], [3.599, 9.052, 19.8], [6.032, 5.598, 18.984], [3.079, 4.458, 14.292], [-0.364, 5.411, 18.295], [5.939, 1.648, 15.868], [-0.455, 9.239, 18.328], [4.778, 7.34, 21.58], [3.659, 5.59, 21.885], [2.254, 7.33, 21.399], [7.535, 2.098, 23.343], [7.408, 7.267, 19.233], [6.835, 0.253, 14.057], [3.654, 5.618, 19.847], [0.996, 7.339, 22.984], [0.994, 3.839, 22.991], [7.504, 3.844, 21.386], [8.629, 7.129, 17.674], [2.427, 3.913, 19.322], [7.504, 0.348, 21.386], [6.245, 0.344, 22.968], [0.462, 0.614, 18.399], [2.408, 0.165, 19.062], [7.535, 9.094, 23.336], [9.649, 2.095, 17.942], [0.533, 7.357, 17.823], [6.861, 0.297, 19.105], [2.252, 3.832, 21.407], [-0.155, 9.092, 23.412], [3.661, 9.09, 21.877], [8.112, 6.914, 14.872], [0.996, 0.34, 22.986], [9.968, 9.32, 16.283], [-0.468, 7.344, 21.59], [7.307, 3.848, 19.311], [5.096, 9.094, 23.398], [7.536, 5.598, 23.338], [8.601, 8.992, 19.736], [7.506, 7.342, 21.383], [2.593, 9.149, 17.604], [8.665, 5.567, 19.777], [4.774, 0.344, 21.584], [4.638, 2.225, 17.252], [4.526, 8.791, 17.447], [-0.079, 4.007, 15.373], [6.806, 1.41, 14.849], [-0.042, 2.677, 16.113], [2.734, 1.416, 17.231], [4.552, 5.591, 18.665], [9.794, 7.194, 15.776], [8.04, 3.648, 14.468], [8.563, 3.908, 17.787], [7.82, 2.309, 14.6], [1.822, 1.911, 15.443], [2.318, 0.061, 12.371], [4.112, 6.84, 18.001], [0.478, 9.424, 15.285], [4.966, 0.268, 18.06], [4.751, 8.49, 15.525], [4.579, 0.345, 13.562], [0.601, 3.469, 18.574], [5.788, 10.237, 13.336], [4.13, 4.251, 18.092], [1.15, 0.082, 15.115], [1.207, 3.972, 14.687]]}, "run_times": ["melt and quench of 2 cells with the learned potential PET-MAD, 64 runs (165 atoms): 2,003 to 8,393 s each on 4 vCPUs (AMD EPYC, Intel Xeon).", "r²SCAN relaxation, 128 runs (165 atoms): 113 to 844 s each on 16 vCPUs (AMD EPYC, Intel Xeon).", "HSE06 single point, 4 runs (165 atoms): 447 to 680 s each on 16 vCPUs (AMD EPYC, Intel Xeon)."]}